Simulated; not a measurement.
{"material": "amorphous SiO₂/largely crystalline HfO₂ with an oxide layer of 50% B and 50% Sc", "family": "dipole layers between amorphous silica and largely crystalline hafnia", "design": {"dopant": "B", "codopant": "Sc", "share": 50}, "added_cations_1e14_per_cm2": {"B": 3.63, "Sc": 3.63}, "method": "Learned potentials made this structure. NEP89 quenched the two films, and PET-MAD relaxed them, and then, with every mass set to 25 u, melted the middle of the stack at 5000 K, held it at 3200 K for 4.5 ps, cooled it to 1400 K in 9 ps and then to 100 K, and relaxed it. r²SCAN at 500 eV (PAW, Γ point, dipole correction) then relaxed it for up to 12 steps, towards 0.12 eV/Å. Atoms tagged 0 stayed where the potentials put them, and those tagged 2 moved as one body. The undoped stacks' and crystalline oxides' values were calculated beforehand in the DFT code, with the same PAW files. A threshold shift is the vacuum step of a blank, which is the same stack with a layer of HfO₂, less this stack's.", "check_against_measurements": "This method missed its check: for six elements, differences between mean shifts were 0.32 V off, where 0.25 was allowed and predicting no change gives 0.44. That supports a large change's direction, and not its size. The other quantities are unchecked. No measured shift was compared for B. Measured with Sc alone, in other stacks: −0.05 V for a whole film of its oxide, with fixed charge taken out (Adachi et al., ECS Transactions 11(4), 157, 2007).", "limits": "There is no silicon channel, gate metal or fixed charge, and the layer was put at the interface by hand. The potentials have no explicit long-range electrostatics. PET-MAD's energies favour large dipoles more than r²SCAN's do, so it probably exaggerates differences between layers. The slab's free faces can set its gap. The melt's height is fixed by an assumed volume for each oxide, which the added thickness mostly repeats.", "note": "This is one small glass. Its step scatters from glass to glass by 0.6 to 1.2 V, depending on the layer, so only the mean of many is a prediction. A state's shares are as the DFT code divides it among the atoms, and another division would give other shares.", "zero_of_the_shifts": "The blank only adds HfO₂ to HfO₂, which should shift nothing, yet its vacuum step lies 0.26 ± 0.05 V from that of the stack with no layer, for an unknown cause. So the zero of these shifts is unsure by about that much, and those from the blank were mostly more negative than the measured ones. This layer's mean shift is negative from the blank and positive from the stack with no layer, so the calculation doesn't show which way it moves a threshold.", "threshold_shift_of_all_cells_V": {"mean": -0.208, "standard_error": 0.075, "cells": 126, "mean_from_the_stack_with_no_layer": 0.061}, "r2SCAN": {"vacuum_step_hafnia_less_silica_eV": -2.113, "slab_gap_eV": 3.408, "highest_filled_state_shares": {"O": 0.92, "Si": 0.0, "Hf": 0.01, "Sc": 0.06, "B": 0.0}, "lowest_empty_state_shares": {"O": 0.4, "Si": 0.0, "Hf": 0.6, "Sc": 0.0, "B": 0.0}, "threshold_shift_V": 0.698, "largest_force_left_eV_per_angstrom": 0.47, "dopants": {"B": {"effective_coordination_number": 2.98, "oxygen_bond_angstrom": 1.375, "share_of_its_oxygens_on_Si": 0.33, "share_of_its_oxygens_on_Hf": 0.58}, "Sc": {"effective_coordination_number": 4.13, "oxygen_bond_angstrom": 2.032, "share_of_its_oxygens_on_Si": 0.33, "share_of_its_oxygens_on_Hf": 0.53}}, "Si_O_Si_bridges": 44, "oxygens_on_one_Si": 8, "O_O_bonds": 0}, "structure_from_the_learned_potentials": {"cell_angstrom": [10.5, 10.5, 29.0], "elements": "O O O O O Si Si O Si Si Si O Si Si O O O Si O Si Si O O Si Si Si O O O O O Si O O O O O O O O Si O O O Si O O O O O O O O Si O O O Si Si O Si Si Si O Si O Si O O O O O Hf O O O Hf O Hf O O O O O O O Hf O O O Hf Hf O O O O Hf O O O O O O Hf Hf O Hf O Hf O O Hf O O Hf Hf O O Hf O Hf O Hf O Hf O Hf O O Hf O Hf O O Hf O O O O O O O Hf Hf O O Sc O O O O O B B B O Sc O O Sc O O B Sc", "tags": "10101100000011110010110100110001001100111010000101011100101101001011011021122222121211221221222121211111111222211122211221121112221212122121121111111111111111111111", "positions_angstrom": [[9.506, 8.409, 12.526], [6.463, 9.793, 5.478], [8.1, 5.515, 12.532], [7.145, 3.904, 5.859], [5.517, 5.557, 12.734], [9.454, 0.626, 9.313], [5.062, 9.721, 6.316], [4.737, 3.018, 6.402], [2.286, 0.317, 6.396], [1.471, 7.931, 7.665], [6.609, 5.971, 8.752], [3.157, 4.156, 8.132], [1.445, 5.402, 13.497], [9.435, 4.672, 12.133], [1.586, 8.142, 9.237], [2.87, 5.263, 12.724], [5.326, 6.929, 8.377], [5.747, 4.28, 6.594], [1.271, 6.644, 14.522], [3.699, 2.698, 7.592], [0.107, 9.2, 11.65], [4.678, 3.806, 11.122], [3.79, 0.089, 5.76], [4.303, 4.514, 12.568], [8.681, 3.822, 6.427], [6.807, 9.943, 8.746], [10.027, 9.868, 10.193], [3.923, 7.973, 10.82], [4.597, 8.189, 6.207], [6.177, 4.528, 8.145], [0.676, 4.201, 8.771], [4.01, 2.5, 10.362], [8.748, 3.639, 8.047], [8.982, 10.395, 5.539], [0.692, 10.449, 12.458], [6.779, 5.914, 10.33], [1.889, 9.407, 7.108], [8.011, 6.479, 8.031], [9.9, 2.059, 9.929], [7.801, 0.608, 9.305], [2.154, 4.411, 9.39], [4.516, 2.015, 8.811], [3.174, 0.733, 13.795], [9.978, 0.842, 7.755], [9.97, 1.032, 6.14], [5.452, 10.163, 7.856], [8.366, 7.775, 5.716], [2.461, 3.075, 10.296], [2.732, 6.909, 7.413], [1.377, 8.089, 11.607], [0.962, 0.732, 5.532], [6.141, 0.443, 18.764], [4.202, 1.27, 11.362], [2.373, 7.478, 10.49], [9.45, 2.54, 5.78], [2.49, 1.681, 7.27], [6.386, 7.742, 12.15], [7.912, 9.303, 6.057], [5.313, 8.705, 11.329], [6.195, 9.22, 10.068], [9.066, 6.73, 6.771], [6.752, 6.17, 11.912], [4.341, 6.862, 7.067], [4.889, 5.607, 6.162], [4.491, 0.763, 12.907], [9.337, 5.275, 6.089], [9.781, 3.546, 9.3], [5.075, 9.754, 12.555], [0.046, 7.358, 7.101], [2.379, 5.852, 10.127], [9.281, 4.426, 10.557], [7.828, 9.237, 7.691], [9.534, 9.38, 21.982], [3.935, 9.398, 19.826], [5.767, 6.402, 16.139], [0.147, 0.63, 21.702], [6.866, 7.629, 23.073], [5.714, 2.38, 23.512], [4.275, 2.378, 21.992], [2.906, 9.371, 23.454], [9.472, 0.579, 17.855], [0.462, 5.88, 23.518], [9.246, 7.711, 17.868], [5.715, 5.883, 23.512], [4.048, 4.432, 17.937], [9.369, 2.301, 19.848], [6.866, 4.13, 23.078], [2.905, 5.874, 23.466], [1.409, 9.459, 19.081], [0.148, 4.128, 21.705], [9.531, 2.38, 21.984], [2.549, 7.647, 19.284], [2.869, 0.628, 21.507], [5.394, 4.128, 21.696], [2.906, 2.37, 23.471], [3.943, 7.672, 14.441], [9.533, 5.88, 21.981], [4.387, 1.953, 19.701], [0.462, 2.377, 23.522], [9.295, 3.863, 17.888], [6.754, 2.449, 19.558], [1.482, 1.019, 17.311], [6.379, 8.015, 18.534], [2.655, 0.551, 19.409], [10.392, 5.761, 17.738], [3.828, 7.679, 17.654], [10.498, 9.179, 17.352], [5.396, 7.626, 21.686], [4.277, 5.876, 21.991], [2.872, 7.616, 21.506], [8.153, 2.383, 23.45], [8.016, 7.479, 19.445], [7.662, 7.05, 14.573], [3.966, 6.063, 19.849], [1.614, 7.625, 23.091], [1.613, 4.125, 23.098], [8.122, 4.13, 21.493], [9.383, 5.699, 15.992], [5.325, 5.937, 18.099], [8.122, 0.634, 21.493], [6.863, 0.63, 23.075], [9.282, 5.79, 19.661], [0.18, 2.427, 18.147], [8.153, 9.38, 23.442], [2.628, 4.348, 19.261], [1.68, 2.389, 19.556], [8.181, 0.682, 19.377], [2.87, 4.117, 21.514], [0.463, 9.377, 23.519], [4.279, 9.376, 21.984], [6.674, 3.606, 14.683], [1.615, 0.626, 23.093], [3.642, 0.311, 17.554], [0.15, 7.63, 21.697], [7.874, 4.185, 19.297], [5.714, 9.38, 23.505], [8.154, 5.884, 23.445], [1.435, 5.965, 19.461], [8.124, 7.628, 21.49], [8.87, 9.373, 19.886], [6.719, 5.813, 19.704], [5.392, 0.63, 21.69], [7.37, 5.273, 15.606], [5.145, 9.329, 17.74], [1.228, 7.42, 17.406], [10.209, 9.045, 15.436], [5.821, 7.985, 14.623], [1.245, 4.146, 17.695], [9.622, 3.373, 13.087], [0.179, 1.911, 14.69], [1.146, 3.99, 14.234], [5.749, 1.575, 13.629], [2.479, 0.216, 16.83], [5.661, 1.652, 19.318], [5.687, 2.884, 14.08], [6.914, 4.668, 17.538], [9.602, 7.497, 14.275], [2.159, 9.725, 15.971], [0.201, 5.642, 12.449], [1.276, 0.344, 14.204], [5.786, 9.419, 15.976], [4.452, 3.489, 13.795], [0.136, 3.065, 14.015], [2.6, 7.668, 15.69]]}, "structure_after_r2SCAN": {"cell_angstrom": [10.5, 10.5, 29.0], "elements": "O O O O O Si Si O Si Si Si O Si Si O O O Si O Si Si O O Si Si Si O O O O O Si O O O O O O O O Si O O O Si O O O O O O O O Si O O O Si Si O Si Si Si O Si O Si O O O O O Hf O O O Hf O Hf O O O O O O O Hf O O O Hf Hf O O O O Hf O O O O O O Hf Hf O Hf O Hf O O Hf O O Hf Hf O O Hf O Hf O Hf O Hf O Hf O O Hf O Hf O O Hf O O O O O O O Hf Hf O O Sc O O O O O B B B O Sc O O Sc O O B Sc", "tags": "10101100000011110010110100110001001100111010000101011100101101001011011021122222121211221221222121211111111222211122211221121112221212122121121111111111111111111111", "positions_angstrom": [[9.454, 8.206, 12.282], [6.463, 9.793, 5.478], [8.165, 5.486, 12.555], [7.145, 3.904, 5.859], [5.64, 5.446, 12.742], [9.449, 0.614, 9.293], [5.062, 9.721, 6.316], [4.737, 3.018, 6.402], [2.286, 0.317, 6.396], [1.471, 7.931, 7.665], [6.609, 5.971, 8.752], [3.157, 4.156, 8.132], [1.492, 5.25, 13.27], [9.433, 4.551, 12.078], [1.536, 8.134, 9.234], [2.953, 5.167, 12.591], [5.326, 6.929, 8.377], [5.747, 4.28, 6.594], [1.237, 6.485, 14.271], [3.699, 2.698, 7.592], [0.043, 9.157, 11.568], [4.772, 3.738, 11.079], [3.79, 0.089, 5.76], [4.389, 4.437, 12.514], [8.681, 3.822, 6.427], [6.807, 9.943, 8.746], [10.019, 9.826, 10.114], [3.908, 7.934, 10.702], [4.597, 8.189, 6.207], [6.177, 4.528, 8.145], [0.676, 4.201, 8.771], [4.011, 2.476, 10.343], [8.748, 3.639, 8.047], [8.982, 10.395, 5.539], [0.387, 10.44, 12.48], [6.83, 5.872, 10.318], [1.889, 9.407, 7.108], [8.011, 6.479, 8.031], [9.953, 2.026, 9.91], [7.794, 0.617, 9.303], [2.156, 4.416, 9.384], [4.516, 2.015, 8.811], [2.954, 0.714, 13.636], [9.978, 0.842, 7.755], [9.97, 1.032, 6.14], [5.452, 10.163, 7.856], [8.366, 7.775, 5.716], [2.482, 3.101, 10.312], [2.732, 6.909, 7.413], [1.424, 8.173, 11.608], [0.962, 0.732, 5.532], [6.087, 0.29, 18.313], [4.136, 1.21, 11.306], [2.341, 7.48, 10.467], [9.45, 2.54, 5.78], [2.49, 1.681, 7.27], [6.339, 7.689, 12.058], [7.912, 9.303, 6.057], [5.257, 8.664, 11.249], [6.196, 9.212, 10.058], [9.066, 6.73, 6.771], [6.812, 6.134, 11.882], [4.341, 6.862, 7.067], [4.889, 5.607, 6.162], [4.338, 0.664, 12.844], [9.337, 5.275, 6.089], [9.786, 3.507, 9.277], [4.949, 9.658, 12.498], [0.046, 7.358, 7.101], [2.358, 5.861, 10.106], [9.14, 4.29, 10.537], [7.828, 9.237, 7.691], [9.494, 9.206, 21.43], [3.894, 9.213, 19.309], [5.68, 6.236, 15.668], [0.106, 0.457, 21.151], [6.825, 7.456, 22.521], [5.674, 2.206, 22.961], [4.234, 2.205, 21.441], [2.866, 9.198, 22.903], [9.386, 0.476, 17.296], [0.422, 5.707, 22.966], [9.176, 7.505, 17.294], [5.674, 5.71, 22.961], [4.08, 4.239, 17.396], [9.286, 2.181, 19.303], [6.826, 3.957, 22.526], [2.864, 5.701, 22.914], [1.338, 9.287, 18.712], [0.107, 3.955, 21.154], [9.491, 2.207, 21.433], [2.5, 7.438, 18.788], [2.829, 0.455, 20.956], [5.354, 3.955, 21.145], [2.865, 2.197, 22.92], [3.946, 7.444, 13.949], [9.492, 5.707, 21.429], [4.33, 1.813, 19.207], [0.422, 2.204, 22.97], [9.331, 3.738, 17.34], [6.682, 2.35, 18.954], [1.362, 0.527, 16.646], [6.355, 7.846, 18.029], [2.566, 0.384, 18.908], [10.402, 5.622, 17.217], [3.822, 7.478, 17.204], [10.398, 9.076, 17.088], [5.356, 7.453, 21.135], [4.237, 5.703, 21.44], [2.832, 7.443, 20.955], [8.113, 2.21, 22.898], [7.99, 7.304, 18.904], [7.657, 7.154, 14.39], [3.929, 5.87, 19.319], [1.574, 7.452, 22.54], [1.572, 3.952, 22.546], [8.082, 3.956, 20.942], [9.406, 5.56, 15.448], [5.322, 5.772, 17.614], [8.082, 0.461, 20.941], [6.823, 0.457, 22.524], [9.281, 5.643, 19.138], [0.172, 2.291, 17.178], [8.113, 9.207, 22.891], [2.611, 4.116, 18.648], [1.63, 2.184, 18.751], [8.148, 0.592, 18.833], [2.829, 3.944, 20.962], [0.423, 9.204, 22.968], [4.239, 9.203, 21.432], [6.738, 3.398, 14.428], [1.574, 0.453, 22.542], [3.605, 0.195, 17.123], [0.11, 7.457, 21.146], [7.904, 4.014, 18.768], [5.674, 9.206, 22.954], [8.114, 5.71, 22.893], [1.415, 5.723, 18.93], [8.084, 7.454, 20.939], [8.915, 9.227, 19.272], [6.715, 5.638, 19.225], [5.352, 0.457, 21.139], [7.351, 5.208, 15.121], [5.087, 9.18, 17.345], [1.201, 7.338, 17.015], [10.315, 9.096, 15.127], [5.77, 7.939, 14.263], [1.285, 4.045, 17.021], [9.559, 3.329, 13.161], [0.046, 2.087, 15.024], [1.238, 3.825, 14.008], [5.616, 1.388, 13.6], [2.546, -0.113, 16.317], [5.605, 1.52, 18.802], [5.667, 2.717, 13.962], [6.995, 4.614, 17.032], [9.598, 7.447, 14.102], [2.476, 9.409, 15.412], [0.31, 5.399, 12.152], [1.09, 0.221, 14.201], [5.706, 9.366, 15.591], [4.46, 3.396, 13.725], [0.084, 3.09, 14.07], [2.722, 7.408, 15.307]]}, "run_times": ["melt and quench of 2 cells with the learned potential PET-MAD, 64 runs (164 atoms): 2,344 to 6,112 s each on 4 vCPUs (AMD EPYC, Intel Xeon).", "r²SCAN relaxation, 128 runs (164 atoms): 100 to 1,274 s each on 16 vCPUs (AMD EPYC, Intel Xeon).", "HSE06 single point, 4 runs (164 atoms): 484 to 896 s each on 16 vCPUs (AMD EPYC, Intel Xeon)."]}